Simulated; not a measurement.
{"formula": "InGaP2", "space_group": "I-42d", "property": "elastic stiffness", "method": {"name": "r²SCAN, from the stresses under strains of about 1% with the atoms relaxed, at 0 K", "program": "dft", "known_error": "In our tests of r²SCAN on semiconductors and insulators without moments, the bulk modulus was typically 6% from the measured one (167 crystals), and the shear modulus 4%, mostly too high (57)."}, "notes": ["The constants are the independent ones, in Voigt's notation, with x along a and y in the plane of a and b.", "The first three moduli are a polycrystal's, as Hill's means of Reuss's and Voigt's bounds, and they give the sound speeds and the Debye temperature. The hydrostatic bulk modulus is a single crystal's, in the limit of zero pressure. The minimum conductivity is Cahill's estimate of what vibrations alone would carry in the same solid fully disordered, at high temperature, and isn't the crystal's.", "An elastically stable crystal can still have unstable vibrations.", "The remaining notes are on the crystal's structure and ground state.", "The gap in r²SCAN is typically 20 to 30% too narrow, by our tests."], "caution": "The crystal's structure or ground state is in some doubt; see the notes after the results.", "values": {"bulk_modulus_GPa": 77.3, "shear_modulus_GPa": 44.3, "young_modulus_GPa": 112, "poisson_ratio": 0.26, "elastically_stable": true, "elastic_constants_GPa": {"C11": 119, "C12": 57.0, "C13": 57.4, "C33": 115, "C44": 57.6, "C66": 57.4}, "density_g_per_cm3": 4.48, "hydrostatic_bulk_modulus_GPa": 77.3, "bulk_modulus_bounds_GPa": [77.3, 77.3], "shear_modulus_bounds_GPa": [42.1, 46.5], "universal_anisotropy_index": 0.53, "bulk_over_shear_modulus": 1.74, "young_moduli_along_x_y_z_GPa": [80.9, 80.9, 77.5], "linear_compressibilities_along_x_y_z_per_TPa": [4.24, 4.24, 4.47], "longitudinal_sound_speed_km_per_s": 5.52, "transverse_sound_speed_km_per_s": 3.14, "mean_sound_speed_km_per_s": 3.49, "debye_temperature_K": 367, "minimum_lattice_thermal_conductivity_W_per_m_K": 0.82}, "structure": {"cell": {"a": 5.691, "c": 11.277}, "sites": [["In", "4a", 0, 0, 0], ["Ga", "4b", 0, 0, 0.5], ["P", "8d", 0.2771, 0.25, 0.125]], "relaxed_in": "r²SCAN", "starting_structure": "a calculated one from the Alexandria database"}, "ground_state": {"method": "r²SCAN", "program": "dft", "energy_above_hull_meV_per_atom": 12, "magnetic_order": "none"}, "notes_on_the_results": {"notes": ["The remaining notes are on the crystal's structure and ground state.", "Learned potentials relaxed some other structures of this formula and put them higher, and DFT didn't calculate them, so one may still be lower."]}, "run_times": {"this_property": ["r²SCAN relaxation in a fixed cell for the elastic constants, 2 runs (8 atoms, 5×5×5 k-mesh, 4 steps): 25 to 26 s each on 16 vCPUs (AMD EPYC).", "r²SCAN relaxation in a fixed cell for the elastic constants, 2 runs (8 atoms, 5×5×5 k-mesh, 5 steps): 25 s each on 4 vCPUs (AMD EPYC).", "Together these used 17 vCPU-minutes."]}}